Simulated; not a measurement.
{"material": "amorphous W₆₀Si₄₀", "family": "amorphous metals", "design": {"base": "W", "second": "Si", "second_percent": 40, "third": null, "third_percent": 0, "fourth": null, "fourth_percent": 0}, "nominal_atomic_percent": {"Si": 40.0, "W": 60.0}, "method": "One cell of this glass, which learned potentials quenched from the melt and DFT then relaxed. One cell's values scatter about the glass's. So fast a quench leaves more disorder than a real glass has, and the composition may really crystallise or unmix. VASP then calculated the cells in r²SCAN at one k-point, without spin. A cell counts as relaxed if no force is over 0.15 eV/Å. A learned potential proposes how the ions follow a strain, and directions in which it slides are pinned. That can leave one cell's modulus a fifth too high. The moduli are Voigt's averages, an upper bound. Neighbours are counted within the mean of their solid-angle shells, and their means are over the atoms. The mean bond length averages each kind of bond's median. The formation energy is from the elements' crystals and molecules, whose runs had their own cutoff and k-meshes, with no correction.", "check_against_measurements": {"summary": "Against measurements on amorphous metals, this method's mean error, and its root-mean-square error in a change, were: density 3% high and 9% (31 cases); Young's modulus 9% low and 17% (58 cases, and 2 with no value). Over amorphous materials of all sorts, they were 1% high and 2% for 50 bond lengths, and 1% high and 13% for 53 coordination numbers. No formation energy or thermal conductivity was compared. Magnetisations were compared almost only for alloys rich in Fe, Co and Ni. The spins start parallel, so a dilute alloy can keep a moment here and really be no ferromagnet, as Co₄₅Y₅₅ did, with 0.12 T.", "properties": {"density": {"bar": "missed, with an error in a change of 9%, against a bar of 5.5% and 80% for predicting no change", "least_change_taken_as_resolved": "10%"}, "Young's modulus": {"bar": "missed, with an error in a change of 17% (20% among films), against a bar of 11% and 81% for predicting no change", "least_change_taken_as_resolved": "22%"}}}, "caution": "Some of these results are doubtful; see the notes after them.", "atoms_in_the_cell": {"Si": 40, "W": 60}, "density_g_per_cm3": 13.581, "mean_coordination": 12.08, "mean_bond_length_angstrom": 2.767, "formation_energy_ev_per_atom": 0.106, "failures": ["It gave no elastic constants. The learned potential, which proposes the ions' moves, kept sliding into other minima."], "structure_from_the_learned_potential": {"cubic_cell_side_angstrom": 11.411, "positions_angstrom": {"Si": [[6.739, 8.229, 6.535], [0.929, 3.557, 0.618], [10.955, 3.63, 2.756], [6.767, 5.575, 4.675], [3.435, 3.69, 1.318], [10.732, 8.738, 4.14], [10.735, 4.856, 7.031], [9.416, 5.605, 10.902], [10.03, 10.639, 0.545], [5.029, 2.722, 10.86], [5.927, 4.827, 2.438], [0.15, 7.442, 10.703], [7.908, 1.981, 7.627], [3.437, 11.351, 2.646], [7.247, 6.23, 8.034], [6.019, 1.665, 6.061], [7.245, 0.594, 3.012], [7.364, 2.817, 1.59], [0.035, 0.793, 3.849], [8.163, 9.352, 1.611], [2.217, 1.048, 0.433], [2.85, 7.523, 7.246], [5.42, 0.351, 10.878], [1.893, 9.247, 4.999], [2.546, 3.04, 5.28], [4.228, 2.07, 3.927], [9.432, 11.058, 7.903], [8.764, 6.788, 1.474], [7.621, 10.228, 4.67], [1.299, 3.794, 7.878], [3.481, 6.937, 4.698], [4.19, 0.069, 6.863], [3.51, 5.823, 9.245], [5.92, 8.71, 3.985], [7.334, 0.06, 9.5], [9.243, 8.451, 10.715], [7.388, 4.246, 10.998], [0.873, 6.599, 8.437], [9.307, 1.776, 9.972], [0.405, 11.372, 8.661]], "W": [[11.324, 4.619, 9.739], [2.447, 8.287, 9.687], [6.592, 2.913, 3.997], [2.178, 9.91, 7.476], [2.082, 1.503, 7.354], [2.477, 0.328, 4.955], [8.666, 4.167, 8.766], [1.843, 8.102, 1.061], [7.898, 9.054, 8.663], [9.689, 6.785, 8.59], [9.581, 10.742, 3.196], [8.917, 3.563, 5.648], [11.379, 10.979, 6.138], [3.741, 3.834, 7.351], [1.788, 4.649, 3.189], [5.741, 4.476, 9.144], [0.161, 7.75, 6.265], [3.766, 6.162, 2.293], [9.62, 3.282, 0.451], [8.617, 4.847, 3.076], [1.146, 10.329, 2.43], [6.871, 10.944, 6.98], [4.963, 10.08, 8.924], [5.01, 5.282, 0.049], [1.228, 7.297, 3.521], [8.308, 7.869, 3.822], [9.077, 0.817, 5.634], [4.914, 6.172, 6.653], [2.81, 3.411, 9.942], [6.548, 3.948, 6.74], [9.267, 9.086, 6.227], [11.014, 9.027, 8.649], [5.265, 7.565, 8.861], [4.441, 4.583, 4.616], [5.147, 1.523, 1.674], [4.456, 7.84, 0.051], [2.159, 5.74, 0.01], [10.797, 5.564, 4.455], [4.454, 9.11, 6.004], [6.672, 9.424, 10.954], [3.54, 10.278, 0.347], [0.102, 2.829, 5.261], [0.56, 1.927, 10.105], [5.11, 1.702, 8.497], [5.308, 11.263, 4.391], [8.007, 0.543, 0.624], [2.889, 0.225, 9.499], [1.98, 2.034, 2.716], [8.78, 6.237, 6.03], [7.277, 6.759, 10.566], [1.79, 5.464, 5.947], [11.146, 5.766, 1.354], [5.681, 10.228, 1.788], [6.334, 7.394, 1.84], [3.638, 8.824, 3.0], [10.564, 2.088, 7.749], [10.611, 8.472, 1.568], [11.187, 1.255, 1.28], [0.821, 10.311, 10.978], [9.21, 2.061, 3.161]]}}, "structure_relaxed_by_dft": {"cubic_cell_side_angstrom": 11.412, "positions_angstrom": {"Si": [[6.76, 8.268, 6.472], [0.914, 3.56, 0.616], [10.967, 3.613, 2.719], [6.797, 5.398, 4.725], [3.413, 3.698, 1.366], [10.848, 8.916, 4.119], [10.658, 4.89, 6.993], [9.398, 5.562, 10.947], [10.007, 10.656, 0.521], [4.995, 2.677, 10.837], [5.979, 4.901, 2.518], [0.203, 7.428, 10.708], [7.902, 1.958, 7.491], [3.448, 11.342, 2.655], [7.24, 6.255, 8.056], [5.86, 1.694, 6.076], [7.218, 0.584, 2.947], [7.303, 2.818, 1.563], [0.024, 0.816, 3.903], [8.17, 9.382, 1.607], [2.269, 1.095, 0.398], [2.903, 7.501, 7.295], [5.468, 0.347, 10.85], [1.849, 9.174, 5.049], [2.53, 2.999, 5.294], [4.172, 2.028, 3.95], [9.465, 11.086, 7.944], [8.752, 6.823, 1.444], [7.654, 10.291, 4.609], [1.23, 3.833, 7.901], [3.463, 6.953, 4.718], [4.157, 0.041, 6.863], [3.603, 5.852, 9.371], [5.992, 8.705, 4.007], [7.419, 0.018, 9.452], [9.277, 8.436, 10.704], [7.384, 4.222, 11.005], [0.919, 6.579, 8.424], [9.256, 1.741, 9.888], [0.4, 11.363, 8.673]], "W": [[11.368, 4.663, 9.835], [2.517, 8.256, 9.691], [6.511, 2.853, 3.962], [2.16, 9.921, 7.517], [2.078, 1.538, 7.365], [2.486, 0.256, 4.96], [8.632, 4.122, 8.78], [1.884, 8.108, 1.082], [7.985, 9.019, 8.625], [9.718, 6.686, 8.618], [9.588, 10.802, 3.106], [8.871, 3.584, 5.559], [0.015, 10.919, 6.19], [3.67, 3.859, 7.387], [1.792, 4.644, 3.24], [5.727, 4.456, 9.163], [11.383, 7.577, 6.222], [3.768, 6.181, 2.336], [9.602, 3.197, 0.41], [8.609, 4.894, 3.049], [1.113, 10.321, 2.548], [6.911, 11.011, 6.918], [5.033, 10.14, 8.889], [5.019, 5.229, 0.151], [1.187, 7.274, 3.521], [8.453, 7.928, 3.85], [9.183, 0.812, 5.632], [4.954, 6.175, 6.611], [2.807, 3.429, 9.93], [6.517, 3.924, 6.798], [9.258, 9.224, 6.191], [11.04, 8.978, 8.675], [5.268, 7.629, 8.753], [4.39, 4.556, 4.638], [5.044, 1.561, 1.634], [4.508, 7.803, 0.052], [2.194, 5.721, 0.051], [10.749, 5.551, 4.443], [4.457, 9.103, 5.965], [6.741, 9.415, 10.874], [3.517, 10.265, 0.37], [0.092, 2.878, 5.254], [0.552, 1.95, 10.095], [5.041, 1.699, 8.524], [5.349, 11.241, 4.382], [7.98, 0.541, 0.572], [2.886, 0.175, 9.489], [1.962, 2.05, 2.706], [8.658, 6.35, 6.019], [7.25, 6.714, 10.569], [1.783, 5.475, 6.023], [11.105, 5.776, 1.389], [5.696, 10.189, 1.727], [6.366, 7.429, 1.883], [3.657, 8.835, 3.024], [10.565, 2.162, 7.732], [10.636, 8.48, 1.539], [11.244, 1.231, 1.303], [0.829, 10.358, 11.007], [9.162, 2.105, 3.16]]}}, "notes_on_the_results": {"known_limit": "This method's moduli of metallic glasses are probably too high for r²SCAN, because DFT's stresses are taken along the ions' moves that a learned potential proposes. "}, "run_times": ["melt and quench on the learned potential PET-MAD-S 1.6 (with VASP's single points, to correct its pressure), 6 runs (100 atoms): 3,405 to 9,783 s each on 4 vCPUs (AMD EPYC, Intel Xeon).", "r²SCAN relaxation in VASP, 6 runs (100 atoms): 733 to 2,063 s each on 16 vCPUs (AMD EPYC, Intel Xeon).", "r²SCAN elastic constants in VASP, 4 runs (100 atoms): 1,196 to 1,926 s each on 16 vCPUs (AMD EPYC, Intel Xeon).", "r²SCAN elastic constants in VASP, with no result: 1,399 s on 16 vCPUs (AMD EPYC)."]}